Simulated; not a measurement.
{"material": "amorphous SiO₂/largely crystalline HfO₂ with an oxide layer of Sn, at 3.6×10¹⁴ cations/cm²", "family": "thinner and thicker dipole layers between amorphous silica and largely crystalline hafnia", "design": {"dopant": "Sn", "codopant": null, "share": 50, "cations": 4}, "added_cations_1e14_per_cm2": {"Sn": 3.63}, "method": "Learned potentials made this structure. NEP89 quenched the two films, and PET-MAD relaxed them, and then, with every mass set to 25 u, melted the middle of the stack at 5000 K, held it at 3200 K for 4.5 ps, cooled it to 1400 K in 9 ps and then to 100 K, and relaxed it. r²SCAN at 500 eV (PAW, Γ point, dipole correction) then relaxed it for up to 12 steps, towards 0.12 eV/Å. Atoms tagged 0 stayed where the potentials put them, and those tagged 2 moved as one body. The undoped stacks' and crystalline oxides' values were calculated beforehand in the DFT code, with the same PAW files. A threshold shift is the vacuum step of a blank, which is the same stack with a layer of HfO₂, less this stack's. The blank's layer has as many cations as this one. What HSE06 adds to the blank is taken from a blank with eight. No cell was tested for whether bonds still join the silica to the hafnia.", "check_against_measurements": "At this dose the method failed its check. With La, Al and Y, mean shifts from the blank were 0.165 V off, where predicting no shift gives 0.166, though the three came out in the measured order. From the stack with no layer, which wasn't the check's zero, they were 0.05 V off. The measured values were interpolated or scaled from other doses, and the other elements and quantities are unchecked at this one. No measured shift was compared for Sn.", "limits": "There is no silicon channel, gate metal or fixed charge, and the layer was put at the interface by hand. The potentials have no explicit long-range electrostatics. PET-MAD's energies favour large dipoles more than r²SCAN's do, so it probably exaggerates differences between layers. The slab's free faces can set its gap. The melt's height is fixed by an assumed volume for each oxide, which the added thickness mostly repeats.", "note": "This is one small glass. Its step scatters from glass to glass by 0.6 to 1.2 V, depending on the layer, so only the mean of many is a prediction. A state's shares are as the DFT code divides it among the atoms, and another division would give other shares.", "zero_of_the_shifts": "The blank only adds HfO₂ to HfO₂, which should shift nothing, yet its vacuum step lies 0.21 ± 0.05 V from that of the stack with no layer, for an unknown cause. So the zero of these shifts is unsure by about that much, and those from the blank were mostly more negative than the measured ones. This layer's mean shift is negative from the blank and positive from the stack with no layer, so the calculation doesn't show which way it moves a threshold.", "threshold_shift_of_all_cells_V": {"mean": -0.082, "standard_error": 0.066, "cells": 118, "mean_from_the_stack_with_no_layer": 0.111}, "left_out_of_the_mean_because": "the gap was under 0.2 eV", "r2SCAN": {"vacuum_step_hafnia_less_silica_eV": -0.755, "slab_gap_eV": 0.02, "highest_filled_state_shares": {"Si": 0.0, "O": 0.92, "Hf": 0.04, "Sn": 0.04}, "lowest_empty_state_shares": {"Si": 0.0, "O": 0.63, "Hf": 0.03, "Sn": 0.33}, "threshold_shift_V": -0.583, "largest_force_left_eV_per_angstrom": 0.071, "dopants": {"Sn": {"effective_coordination_number": 4.22, "oxygen_bond_angstrom": 2.004, "share_of_its_oxygens_on_Si": 0.2, "share_of_its_oxygens_on_Hf": 0.8}}, "Si_O_Si_bridges": 44, "oxygens_on_one_Si": 8, "O_O_bonds": 0}, "structure_from_the_learned_potentials": {"cell_angstrom": [10.5, 10.5, 28.0], "elements": "Si O O O O Si Si O O O Si O Si O O Si Si O Si Si O O O O O O O Si O O Si O O O O O O O Si O Si Si O O Si O Si O O O O Si O O O O Si O O O Si O O Si O O Si O O Si Si Si O O O O Hf O O Hf Hf O O O O O Hf O O O O O Hf O O O Hf O O O O O O Hf O O Hf Hf Hf O O O O O Hf O O Hf Hf Hf O O Hf O O Hf O O O O Hf Hf O O Hf O Hf O Hf Hf O Hf Hf O O Sn O O O Sn O O Sn O Sn O", "tags": "111110100100100011010101010011010011110010011010100100100001111001011011112111211211121112121122212211112122121221111112222221212122112222122222111111111111", "positions_angstrom": [[6.28, 4.142, 11.44], [5.985, 8.996, 12.881], [2.09, 0.508, 12.133], [7.179, 4.314, 12.794], [5.214, 6.869, 14.308], [1.683, 9.349, 5.899], [9.425, 6.232, 9.576], [3.358, 4.165, 8.495], [4.925, 0.256, 5.656], [8.858, 7.236, 10.713], [9.61, 0.079, 6.083], [5.833, 0.377, 8.123], [2.125, 2.025, 12.8], [0.012, 7.313, 8.775], [5.95, 8.423, 5.327], [5.747, 9.278, 8.393], [8.355, 3.284, 9.713], [3.702, 2.323, 12.576], [7.364, 8.308, 6.171], [4.4, 1.73, 11.239], [2.105, 6.207, 7.742], [1.402, 3.263, 12.017], [8.967, 1.576, 5.905], [8.13, 1.094, 13.448], [4.511, 8.769, 7.448], [5.704, 8.858, 9.967], [7.072, 8.589, 7.754], [4.584, 9.181, 5.854], [8.352, 2.224, 10.947], [10.282, 0.989, 11.838], [1.116, 0.447, 8.204], [5.718, 2.637, 11.283], [8.209, 4.13, 6.595], [3.106, 8.949, 5.176], [8.338, 9.939, 11.329], [2.649, 5.69, 12.229], [7.055, 4.254, 10.021], [4.696, 0.163, 11.38], [8.014, 2.541, 6.827], [8.266, 6.064, 8.496], [5.61, 8.479, 14.434], [0.682, 6.831, 7.37], [0.907, 7.991, 6.292], [0.276, 8.932, 11.566], [5.147, 9.125, 11.502], [1.533, 2.036, 8.189], [8.675, 0.954, 11.917], [8.243, 2.182, 8.399], [1.484, 5.068, 10.054], [2.145, 10.183, 7.211], [6.48, 2.259, 6.419], [0.854, 10.416, 11.288], [10.131, 0.107, 7.641], [10.202, 5.732, 6.714], [5.167, 5.324, 11.736], [7.892, 6.78, 6.002], [8.597, 5.654, 6.946], [3.987, 2.076, 7.229], [8.492, 9.428, 5.764], [10.473, 5.533, 12.078], [1.355, 4.834, 11.66], [3.751, 6.373, 9.842], [9.527, 4.487, 9.775], [5.31, 1.259, 6.86], [0.48, 10.253, 5.205], [3.559, 1.973, 9.865], [3.064, 2.584, 8.427], [1.214, 10.447, 9.719], [4.039, 7.938, 11.771], [2.675, 5.5, 9.062], [3.926, 6.36, 11.458], [9.177, 8.537, 11.661], [7.731, 5.993, 14.61], [7.041, 3.372, 15.553], [1.996, 9.255, 21.011], [6.997, 8.748, 15.285], [3.889, 9.646, 17.119], [5.378, 8.547, 17.634], [8.994, 9.255, 21.009], [0.558, 9.537, 17.442], [1.841, 6.746, 18.726], [3.746, 8.928, 22.823], [2.381, 8.398, 17.675], [0.308, 5.34, 19.105], [0.174, 0.023, 19.151], [1.991, 1.282, 20.809], [0.245, 3.864, 17.557], [9.012, 10.143, 17.199], [3.503, 5.546, 19.046], [5.495, 4.003, 21.009], [5.726, 5.437, 16.652], [8.996, 4.007, 21.012], [8.92, 6.511, 18.71], [4.364, 9.246, 15.128], [3.744, 1.236, 22.763], [0.244, 6.488, 22.774], [3.746, 10.368, 21.293], [1.898, 5.73, 16.919], [7.245, 6.487, 22.769], [1.996, 4.006, 21.008], [10.262, 6.207, 14.779], [7.127, 0.11, 19.067], [4.02, 0.076, 19.055], [5.472, 1.437, 18.7], [0.248, 3.677, 22.822], [0.162, 8.588, 15.647], [5.495, 7.782, 22.399], [0.244, 10.37, 21.294], [5.861, 5.04, 14.655], [7.244, 3.677, 22.824], [10.34, 2.731, 18.987], [0.244, 8.93, 22.822], [8.993, 1.283, 20.812], [7.372, 2.345, 18.234], [7.271, 8.947, 17.713], [4.731, 1.058, 16.744], [5.019, 3.358, 18.185], [9.069, 1.219, 18.599], [8.85, 7.762, 15.101], [8.994, 7.783, 22.4], [8.996, 6.534, 20.815], [3.746, 6.486, 22.771], [5.494, 2.531, 22.399], [5.492, 1.282, 20.813], [0.244, 1.236, 22.765], [3.823, 4.681, 17.261], [7.243, 8.928, 22.823], [9.816, 3.419, 13.997], [5.493, 6.53, 20.816], [8.356, 7.361, 16.976], [8.995, 2.531, 22.398], [1.994, 7.784, 22.403], [4.156, 3.847, 15.307], [7.654, 7.947, 19.273], [0.245, 5.122, 21.3], [5.496, 9.253, 21.007], [3.746, 5.12, 21.298], [7.246, 1.235, 22.77], [3.058, 1.956, 15.912], [7.246, 5.118, 21.297], [1.994, 6.534, 20.818], [1.995, 2.531, 22.395], [7.246, 10.369, 21.296], [3.745, 3.677, 22.823], [8.993, 4.814, 17.237], [7.049, 4.155, 17.543], [7.355, 5.202, 19.192], [0.083, 7.826, 18.517], [8.852, 8.04, 13.121], [1.627, 7.067, 15.057], [2.085, 0.306, 16.646], [1.839, 1.978, 14.357], [8.607, 2.281, 14.98], [9.693, 2.165, 16.627], [9.128, 5.148, 13.479], [2.284, 3.184, 17.216]]}, "structure_after_r2SCAN": {"cell_angstrom": [10.5, 10.5, 28.0], "elements": "Si O O O O Si Si O O O Si O Si O O Si Si O Si Si O O O O O O O Si O O Si O O O O O O O Si O Si Si O O Si O Si O O O O Si O O O O Si O O O Si O O Si O O Si O O Si Si Si O O O O Hf O O Hf Hf O O O O O Hf O O O O O Hf O O O Hf O O O O O O Hf O O Hf Hf Hf O O O O O Hf O O Hf Hf Hf O O Hf O O Hf O O O O Hf Hf O O Hf O Hf O Hf Hf O Hf Hf O O Sn O O O Sn O O Sn O Sn O", "tags": "111110100100100011010101010011010011110010011010100100100001111001011011112111211211121112121122212211112122121221111112222221212122112222122222111111111111", "positions_angstrom": [[6.306, 4.084, 11.405], [6.036, 8.952, 12.85], [2.141, 0.482, 12.145], [7.215, 4.267, 12.763], [5.282, 6.78, 14.226], [1.683, 9.349, 5.899], [9.434, 6.228, 9.562], [3.358, 4.165, 8.495], [4.925, 0.256, 5.656], [8.888, 7.203, 10.742], [9.61, 0.079, 6.083], [5.833, 0.377, 8.123], [2.187, 2.007, 12.782], [0.012, 7.313, 8.775], [5.95, 8.423, 5.327], [5.747, 9.278, 8.393], [8.391, 3.279, 9.692], [3.76, 2.307, 12.55], [7.364, 8.308, 6.171], [4.437, 1.695, 11.209], [2.105, 6.207, 7.742], [1.456, 3.236, 11.994], [8.967, 1.576, 5.905], [8.15, 1.036, 13.393], [4.511, 8.769, 7.448], [5.706, 8.832, 9.958], [7.072, 8.589, 7.754], [4.584, 9.181, 5.854], [8.431, 2.231, 10.937], [10.333, 0.951, 11.867], [1.116, 0.447, 8.204], [5.781, 2.569, 11.25], [8.209, 4.13, 6.595], [3.106, 8.949, 5.176], [8.399, 9.939, 11.216], [2.67, 5.674, 12.266], [7.078, 4.232, 9.998], [4.705, 0.126, 11.385], [8.014, 2.541, 6.827], [8.266, 6.064, 8.496], [5.655, 8.388, 14.373], [0.682, 6.831, 7.37], [0.907, 7.991, 6.292], [0.347, 8.902, 11.507], [5.164, 9.09, 11.488], [1.533, 2.036, 8.189], [8.726, 0.929, 11.864], [8.243, 2.182, 8.399], [1.498, 5.073, 10.064], [2.145, 10.183, 7.211], [6.48, 2.259, 6.419], [0.91, 10.401, 11.283], [10.131, 0.107, 7.641], [10.202, 5.732, 6.714], [5.176, 5.243, 11.729], [7.892, 6.78, 6.002], [8.597, 5.654, 6.946], [3.987, 2.076, 7.229], [8.492, 9.428, 5.764], [10.505, 5.497, 12.073], [1.393, 4.808, 11.657], [3.761, 6.348, 9.859], [9.551, 4.489, 9.759], [5.31, 1.259, 6.86], [0.48, 10.253, 5.205], [3.577, 1.96, 9.859], [3.064, 2.584, 8.427], [1.253, 10.459, 9.716], [4.072, 7.892, 11.791], [2.675, 5.5, 9.062], [3.956, 6.317, 11.466], [9.241, 8.555, 11.597], [7.859, 5.999, 14.502], [7.209, 3.36, 15.475], [2.144, 9.252, 20.925], [7.037, 8.663, 15.24], [4.006, 9.65, 17.081], [5.482, 8.514, 17.571], [9.143, 9.252, 20.924], [0.681, 9.553, 17.379], [1.988, 6.779, 18.683], [3.895, 8.926, 22.738], [2.491, 8.423, 17.605], [0.509, 5.326, 18.965], [0.299, 0.014, 19.056], [2.14, 1.279, 20.724], [0.367, 3.77, 17.508], [9.132, 10.113, 17.075], [3.623, 5.546, 18.943], [5.643, 4.0, 20.924], [5.895, 5.409, 16.549], [9.144, 4.004, 20.927], [9.085, 6.491, 18.63], [4.377, 9.108, 15.081], [3.893, 1.233, 22.678], [0.392, 6.485, 22.689], [3.895, 10.365, 21.207], [2.185, 5.894, 16.708], [7.394, 6.484, 22.683], [2.145, 4.004, 20.922], [10.389, 6.123, 14.736], [7.271, 0.088, 18.972], [4.155, 0.073, 18.982], [5.615, 1.43, 18.625], [0.396, 3.674, 22.737], [0.336, 8.53, 15.549], [5.643, 7.779, 22.314], [0.393, 10.367, 21.208], [5.944, 4.949, 14.547], [7.392, 3.674, 22.739], [10.445, 2.693, 18.938], [0.393, 8.927, 22.737], [9.141, 1.28, 20.727], [7.5, 2.35, 18.158], [7.372, 8.913, 17.645], [4.866, 1.032, 16.655], [5.132, 3.33, 18.109], [9.174, 1.185, 18.526], [8.886, 7.728, 15.004], [9.143, 7.78, 22.315], [9.145, 6.531, 20.73], [3.895, 6.484, 22.686], [5.643, 2.528, 22.313], [5.641, 1.279, 20.728], [0.393, 1.234, 22.68], [4.028, 4.694, 17.2], [7.392, 8.925, 22.738], [9.898, 3.313, 13.942], [5.641, 6.527, 20.73], [8.525, 7.366, 16.916], [9.144, 2.528, 22.313], [2.143, 7.781, 22.318], [4.301, 3.823, 15.217], [7.765, 7.917, 19.208], [0.394, 5.119, 21.215], [5.644, 9.25, 20.922], [3.894, 5.117, 21.213], [7.394, 1.232, 22.685], [3.182, 1.969, 15.862], [7.394, 5.116, 21.212], [2.142, 6.531, 20.733], [2.144, 2.528, 22.31], [7.395, 10.366, 21.211], [3.893, 3.674, 22.738], [9.16, 4.804, 17.156], [7.231, 4.156, 17.445], [7.501, 5.201, 19.1], [0.226, 7.818, 18.441], [8.957, 8.194, 13.108], [1.631, 7.031, 15.108], [2.2, 0.33, 16.603], [1.923, 1.987, 14.348], [8.706, 2.159, 14.929], [9.815, 2.112, 16.566], [9.193, 5.02, 13.436], [2.403, 3.275, 17.106]]}, "run_times": ["melt and quench of 2 cells with the learned potential PET-MAD, 64 runs (156 atoms): 2,024 to 5,084 s each on 4 vCPUs (AMD EPYC, Intel Xeon).", "r²SCAN relaxation, 128 runs (156 atoms): 91 to 918 s each on 16 vCPUs (AMD EPYC, Intel Xeon).", "HSE06 single point, 4 runs (156 atoms): 401 to 711 s each on 16 vCPUs (AMD EPYC, Intel Xeon)."]}